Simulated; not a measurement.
{"formula": "NaEu2Se3", "space_group": "Immm", "property": "Bader charges", "method": {"name": "r²SCAN+rVV10, with Bader's analysis of the density", "program": "our DFT code", "known_error": "In our tests on over 100 crystals, our DFT code's and VASP's mean charges of an element differed by 0.01 e in the median, and by about 0.3 e at most, in perchlorates, where our DFT code's match a calculation with all the electrons."}, "notes": ["A Bader charge is not an oxidation state: in a salt it's usually smaller, and in an alloy it also counts how the atoms share the space.", "Our own script averages the atoms' charges, and gives any maximum of the density on a bond between two like atoms of a non-metal or metalloid to those atoms.", "Electrons between the atoms, as in an electride, count as an atom's unless the density has a maximum there.", "The remaining notes are on the crystal's structure and ground state.", "r²SCAN can make the volume of a compound of divalent Eu 5% too small."], "caution": "The crystal's structure or ground state is in some doubt; see the notes after the results.", "values": {"mean_charges_e": {"Na": 0.86, "Eu": 1.63, "Se": -1.37}, "mean_basin_volumes_Å3": {"Na": 9.6, "Eu": 19.3, "Se": 37.9}}, "structure": {"cell": {"a": 4.264, "b": 5.967, "c": 12.725}, "sites": [["Na", "2a", 0, 0, 0], ["Eu", "4i", 0, 0, 0.3355], ["Se", "2d", 0.5, 0, 0.5], ["Se", "4j", 0.5, 0, 0.174]], "relaxed_in": "r²SCAN+rVV10", "starting_structure": "a calculated one, made by putting other elements into a structure from the Materials Project or the Crystallography Open Database and relaxing it with the learned potential PET-OMat"}, "ground_state": {"method": "r²SCAN+rVV10", "program": "our DFT code", "energy_above_hull_meV_per_atom": 0, "magnetic_order": "ferromagnetic"}, "notes_on_the_results": {"notes": ["The remaining notes are on the crystal's structure and ground state.", "r²SCAN puts europium's filled 4f states too high, which often closes a gap, and then makes its magnetic order unreliable. In that functional the crystal's electrons nearly fill whole bands, so the real one may well be a semiconductor.", "r²SCAN+rVV10 can choose the wrong magnetic order in a metal."]}, "run_times": {"this_property": ["Our DFT code, r²SCAN+rVV10 single point with Bader charges (6 atoms, 576 k-points, spin-polarised): 49 s on 16 vCPUs (Intel Xeon)."]}}